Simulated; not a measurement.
{"formula": "Ru2AuGa3", "space_group": "P4/mmm", "property": "orbital make-up of the electronic states", "method": {"name": "r²SCAN, with Löwdin's projections of the states", "program": "our DFT code", "known_error": "In our tests on 61 crystals, our DFT code and VASP agreed within 0.05 eV on a centre and 1 point on a share nine times in ten, but another choice of orbitals often changes a share by 10 to 60% of itself, and typically moves a centre by 0.1 eV, or by 0.3 for an early metal's d and 0.7 for a metal's p."}, "notes": ["Our DFT code projects the states on free atoms' orbitals, made orthogonal by Löwdin's method, and our own script averages over energy, so counts and shares are approximate.", "A shell's centre is the mean energy of the middle 80% of its filled states, over all its element's atoms, and its marks are the means around their 10% and 90% points. Its count includes its share of the bonds, so a formally empty shell has one too.", "Energies are from the Fermi level, and states are counted down to −12 eV, or −17 for Ga 4s and Ga 4p. A shell may have gaps between its marks, so its centre is a mean and needn't be a level. Weight in a distant band can pull a mark far out, and the centre too.", "Densities of states are of both spins, and are converged to about 5%, except beside narrow peaks and in dips. Those at the Fermi level are averaged over about 0.1 eV, so beside a steep edge they take in its tail.", "The rest of the states lies in shells that aren't named, such as most elements' outer s, or in no orbital, as between the atoms. Most metals' empty p shells aren't projected on, so their neighbours' counts and shares take in part of that weight.", "These states are calculated without spin–orbit coupling, which would split Au 5d."], "structure": {"cell": {"a": 3.111, "c": 8.934}, "sites": [["Ru", "2g", 0, 0, 0.3322], ["Au", "1a", 0, 0, 0], ["Ga", "1d", 0.5, 0.5, 0.5], ["Ga", "2h", 0.5, 0.5, 0.1906]], "relaxed_in": "r²SCAN", "starting_structure": "a calculated one from the Alexandria database"}, "values": {"filled_shells": {"Ru 4d": {"electrons_per_atom": 7.5, "centre_eV": -2.35, "lower_mark_eV": -5.3, "upper_mark_eV": -0.7}, "Au 5d": {"electrons_per_atom": 9.6, "centre_eV": -5.56, "lower_mark_eV": -7.3, "upper_mark_eV": -3.5}, "Ga 4s": {"electrons_per_atom": 1.0, "centre_eV": -7.72, "lower_mark_eV": -10.2, "upper_mark_eV": -3.4}, "Ga 4p": {"electrons_per_atom": 2.1, "centre_eV": -4.55, "lower_mark_eV": -8.7, "upper_mark_eV": -1.3}}, "states_at_the_fermi_level_per_eV_per_atom": 0.26, "mean_states_per_eV_per_atom_in_ranges_from_the_fermi_level": {"−1.5 to 0 eV": 0.66, "−0.3 to 0 eV": 0.27, "0 to 0.3 eV": 0.24, "0 to 1.5 eV": 0.4}, "shares_at_the_fermi_level_percent": {"Ru 4d": 46, "Ga 4p": 26, "Ga 4s": 13, "Au 5d": 5, "the rest": 9}, "states_at_the_fermi_level_per_eV_per_atom_of_its_element": {"Ru 4d": 0.36, "Au 5d": 0.083, "Ga 4s": 0.069, "Ga 4p": 0.14}}, "ground_state": {"method": "r²SCAN", "program": "our DFT code", "energy_above_hull_meV_per_atom": 58, "magnetic_order": "none"}, "notes_on_the_results": {"notes": ["Within 1.5 eV of the Fermi level the density of states, per eV and atom and averaged over about 0.1 eV, is highest (0.99) at −1.35 eV. Within 1.5 eV of the Fermi level it is lowest (0.23) at +0.05 eV."]}, "run_times": {"this_property": ["Our DFT code, r²SCAN single point with density of states (6 atoms, 484 k-points, 3,528-point k-mesh for the density of states): 26 s on 4 vCPUs (AMD EPYC)."]}}